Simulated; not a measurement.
{"formula": "Li4DyEr3S8", "space_group": "R-3m", "property": "refractive index and optical absorption", "method": {"name": "r²SCAN by independent particles, moved to HSE06's gap, without excitons, local fields, phonons or spin–orbit coupling", "program": "our DFT code", "known_error": "We have no test with 4f electrons held in the core, and in our tests on 54 other crystals with direct gaps over 1.2 eV, it missed the refractive index measured below the gap by 3% on average."}, "notes": ["The 4f electrons of Dy and Er are held in the core, so every transition from or to them is missing, and the real crystal can absorb light below these onsets.", "The onsets share the error of HSE06's gap. In our tests on six semiconductors with 4f electrons in the core, HSE06's gap was narrower than the measured one, mostly an edge of absorption, by 0.35 eV on average and by up to 0.6.", "The remaining notes are on the crystal's structure and ground state.", "Dy and Er are calculated as trivalent, with their 4f electrons held in the core, so those moments and levels are left out. Their PAW files are pslibrary's, regenerated with an added f projector that was set by agreement with VASP.", "The gap in r²SCAN is usually too narrow, but the 4f levels that are left out, above all Pr's and Tb's, can really lie inside a wide gap, and make the real one narrower still."], "values": {"refractive_index_at_long_wavelengths": 2.32, "electronic_permittivity": 5.4, "refractive_index_at_589_nm": 2.44, "refractive_index_at_589_nm_by_polarisation": {"across c": 2.48, "along c": 2.36}, "birefringence_at_long_wavelengths": 0.096, "birefringence_at_589_nm": 0.118, "abbe_number": 15, "onset_of_direct_absorption_at_1_per_μm_eV": 3.92, "onset_above_band_gap_eV": 1.03, "onset_of_direct_absorption_at_10_per_μm_eV": 3.98, "direct_absorption_at_589_nm_per_μm": 0, "efficiency_of_an_ideal_solar_cell_0.5_μm_thick_by_direct_absorption_percent": 0.1}, "structure": {"cell": {"a": 7.749, "c": 18.479}, "sites": [["Li", "3a", 0, 0, 0], ["Li", "9e", 0.5, 0, 0], ["Dy", "3b", 0, 0, 0.5], ["Er", "9d", 0.5, 0, 0.5], ["S", "6c", 0, 0, 0.2491], ["S", "18h", 0.1656, 0.8344, 0.0839]], "relaxed_in": "r²SCAN", "starting_structure": "a calculated one from the Alexandria database"}, "ground_state": {"method": "r²SCAN", "program": "our DFT code", "energy_above_hull_meV_per_atom": 0, "magnetic_order_without_4f_moments": "none"}, "notes_on_the_results": {"notes": ["Every transition is moved up by 0.52 eV, which makes the least direct gap 2.91 eV, as in HSE06. That is also its band gap, to within 0.02 eV. The calculated cell is nearly 4 copies of a smaller one, whose bands it folds together, so the least direct gap here may be an indirect gap of that smaller cell.", "The transition across r²SCAN's least direct gap, at Γ in this cell's folded zone, is forbidden or nearly so: its Kane energy 2|p|²/m is under 0.01 eV. The first transition at that point whose mean Kane energy is 1 eV or more lies 1.06 eV higher.", "Direct absorption that is under 1 per μm, but can still matter in a thick piece, begins at the least direct gap of 2.91 eV.", "The polarisations' onsets lie close together: their spread, from where one reaches 1 per μm to where all do, is 0.02 eV.", "Up to 10 eV, the mean ε₂, smoothed by 0.1 eV, has peaks of 9.7 at 4.7 eV and 9.9 at 7.1 eV.", "Sunlight (AM1.5G) offers 2.5 mA/cm² above the band gap of 2.89 eV, of which a film 500 nm thick on a mirror, with no reflection at its front, absorbs 0.0. With only the radiative loss of a perfect absorber with that gap, a film's efficiency would be 0.1%."]}, "run_times": {"this_property": ["Our DFT code, HSE06 single point with band energies (16 atoms, 3×3×3 k-mesh, bands at 3 k-points): 87 s on 16 vCPUs (Intel Xeon).", "Our DFT code, r²SCAN single point with independent-particle optics (16 atoms, 4×4×4 k-mesh, 134 bands, k·p interpolation between the k-points): 64 s on 4 vCPUs (Intel Xeon).", "Our DFT code, r²SCAN single point with independent-particle optics (16 atoms, 4×4×4 k-mesh, 1 k-point for the optics, 46 empty bands): 26 s on 4 vCPUs (Intel Xeon).", "Together these used 29 vCPU-minutes."]}}